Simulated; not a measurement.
{"formula": "GaCrF4", "space_group": "C2/c", "property": "effective masses", "method": {"name": "r²SCAN+U without spin–orbit coupling or phonons, as the bare bands' conductivity masses, averaged over each edge's carriers at 300 K", "program": "The DFT code and BoltzTraP2 26.3.1", "known_error": "We have no test on magnets, whose masses depend strongly on the functional and the U."}, "notes": ["A carrier's mass is the harmonic mean over directions.", "The distance to the next band is the least at one k-point, among the states within 0.1 eV of the edge.", "The moments are held in their order, which a real crystal may have lost at 300 K. Another order, even of nearly the same energy, can halve or double a heavy mass.", "Values are capped at 50 mₑ. A heavier mass is only rough, and the interpolation's noise can make it far too light.", "These masses can depend strongly on the U, and with the same U two codes differed by a quarter in one of our tests. Real carriers in such a crystal may hop as small polarons, which are left out.", "The remaining notes are on the crystal's structure and ground state.", "In our tests on five chlorides and bromides, the gap in r²SCAN with a U was up to 1.5 eV too narrow. We have tested no fluoride, whose gap may be several eV too narrow.", "r²SCAN+U can choose the wrong magnetic order, or give one to a crystal that really has none."], "structure": {"cell": {"a": 12.758, "b": 4.884, "c": 5.392, "beta": 106.61}, "sites": [["Ga", "4e", 0, 0.2454, 0.25], ["Cr", "4c", 0.25, 0.25, 0], ["F", "8f", 0.107, 0.1007, 0.9345], ["F", "8f", 0.2056, 0.446, 0.6756]], "relaxed_in": "r²SCAN+U (U = 1 eV on Cr)", "starting_structure": "a calculated one from the Alexandria database"}, "values": {"electron_mass_mₑ": 2.0, "electron_masses_by_direction_mₑ": {"along c": 1.3, "along b": 1.4, "normal to the bc plane": "over 50"}, "electron_density_of_states_mass_mₑ": 3.6, "effective_density_of_conduction_states_at_300_K_per_cm3": 1.7e+20, "conduction_bottom_at": "Γ", "distance_to_the_next_conduction_band_of_its_spin_eV": 0.4, "hole_mass_mₑ": 1.8, "hole_masses_by_direction_mₑ": {"along c": 0.86, "along b": 2.4, "normal to the bc plane": 22}, "hole_density_of_states_mass_mₑ": 3.8, "effective_density_of_valence_states_at_300_K_per_cm3": 1.8e+20, "valence_top_at": "Γ", "distance_to_the_next_valence_band_of_its_spin_eV": 1.2}, "ground_state": {"method": "r²SCAN+U", "program": "dft", "energy_above_hull_meV_per_atom": 95, "magnetic_order": "antiferromagnetic"}, "notes_on_the_results": {"notes": ["Electrons, whose edge lies at Γ: 1.26 mₑ along c, 1.37 along b and 230 normal to the bc plane, with a harmonic mean of 1.96. Their density-of-states mass, with all bands and valleys, is 3.64 mₑ. At the edge's own wavevector, the next band of its spin lies 0.45 eV higher. Among the states within 0.1 eV of the edge, that vertical distance falls to about 0.40 eV."]}, "run_times": {"this_property": ["r²SCAN+U single point with band energies, 5 runs (12 atoms, 240 k-points, spin-polarised): from 25 s to 35 s (both of those: bands at 320 k-points) on 16 vCPUs (AMD EPYC), summing to 2.4 min.", "BoltzTraP2, band interpolation and Boltzmann transport (12 atoms, 6 bands, 715 irreducible k-points): 18 s on 4 vCPUs (AMD EPYC).", "Together these used 40 vCPU-minutes."]}}